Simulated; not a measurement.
{"formula": "RbK5I6", "space_group": "C2/m", "property": "refractive index and optical absorption", "method": {"name": "r²SCAN+rVV10 by independent particles, moved to HSE06's gap, without excitons, local fields, phonons or spin–orbit coupling", "program": "dft", "known_error": "In our tests on 54 crystals with direct gaps over 1.2 eV, it missed the refractive index measured below the gap by 3% on average, while Abbe numbers were about a quarter too high, and absorption near the edge was often only half the measured."}, "notes": ["The onsets rest on HSE06's gap, which is too narrow in such halides, and leave out excitons, which lower a real edge and so take back part of that error. In our tests on five, that gap lay from 1.5 eV under the measured edge of absorption to 0.3 above it.", "The remaining notes are on the crystal's structure and ground state.", "The gap of a halide in r²SCAN+rVV10 is typically 25 to 35% too narrow, by our tests.", "With spin–orbit coupling a gap in r²SCAN+rVV10 is usually too narrow, so it needn't be nearer the real one than the gap without."], "caution": "Some of these results are doubtful; see the notes after them.", "values": {"refractive_index_at_long_wavelengths": 1.72, "electronic_permittivity": 2.96, "refractive_index_at_589_nm": 1.76, "birefringence_at_long_wavelengths": 0.0, "birefringence_at_589_nm": 0.0, "abbe_number": 27, "onset_of_direct_absorption_at_1_per_μm_eV": 5.02, "onset_above_band_gap_eV": 0.02, "onset_of_direct_absorption_at_10_per_μm_eV": 5.83, "direct_absorption_at_589_nm_per_μm": 0, "efficiency_of_an_ideal_solar_cell_0.5_μm_thick_by_direct_absorption_percent": 0.0}, "structure": {"cell": {"a": 8.644, "b": 14.969, "c": 8.642, "beta": 109.49}, "sites": [["Rb", "2a", 0, 0, 0], ["K", "2d", 0, 0.5, 0.5], ["K", "4g", 0, 0.3327, 0], ["K", "4h", 0, 0.1646, 0.5], ["I", "4i", 0.256, 0, 0.7467], ["I", "8j", 0.2449, 0.3299, 0.7457]], "relaxed_in": "r²SCAN+rVV10", "starting_structure": "a calculated one from the Alexandria database"}, "ground_state": {"method": "r²SCAN+rVV10", "program": "dft", "energy_above_hull_meV_per_atom": 1, "magnetic_order": "none"}, "notes_on_the_results": {"notes": ["Every transition is moved up by 0.46 eV, which makes the least direct gap 5.00 eV, as in HSE06. That is also its band gap.", "The transition across r²SCAN+rVV10's least direct gap, at Γ, is allowed: its Kane energy 2|p|²/m is 8.55 eV, as a mean over polarisations. That is summed over the 3 transitions within about 0.03 eV of the lowest.", "Up to 12 eV, the mean ε₂, smoothed by 0.1 eV, has peaks of 5.9 at 6.9 eV and 6.1 at 8.9 eV.", "Spin–orbit coupling, which is left out, narrows the least direct gap by 0.34 eV, and may move the onsets by as much."]}, "run_times": {"this_property": ["HSE06 single point with band energies (12 atoms, 18 k-points, bands at 4 k-points): 13 s on 16 vCPUs (AMD EPYC).", "r²SCAN+rVV10 single point with independent-particle optics (12 atoms, 36 k-points, 165 bands, k·p interpolation between the k-points): 3.9 min on 4 vCPUs (Intel Xeon).", "r²SCAN+rVV10 single point with independent-particle optics (12 atoms, 36 k-points, 1 k-point for the optics, 45 empty bands): 80 s on 4 vCPUs (Intel Xeon).", "Together these used 24 vCPU-minutes."]}}